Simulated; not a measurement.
{"step": "CH3CCHC* → CH2CCHC* + H*", "face": "Ru(10-11)", "about": "Part of a network of reactions for the thermal atomic layer deposition of Ru on itself. The slab was cut from the crystal at rev-vdW-DF2's lattice (a = 2.711, c = 4.276 Å), and is 6.5 Å thick, with its lowest 50% of atoms held. In rev-vdW-DF2 its surface energy is 10% above that of the lowest face that was tried, (0001). In rev-vdW-DF2's tests of this slab with Cl, CO and an adatom, a finer k-mesh than the energies' moved an energy of adsorption by up to 0.02 eV (1.0%), a wider cell (where the site was the same) by 0.008 eV (0.4%), and more held layers by 0.09 eV (4.8%), where the percentages are of those energies' mean size.", "method": "Plane-wave PAW DFT in our DFT code. rev-vdW-DF2 made the structures and vibrations, from starts that learned potentials proposed, and r²SCAN+rVV10, optB88-vdW and RPBE are single points on those structures. optB88-vdW is close kin to rev-vdW-DF2, so their agreement shows little, and RPBE has no dispersion, so it binds large fragments too weakly. A star marks what is adsorbed. Each fragment is alone in its cell on a clean face, where a film that grows is crowded and rough. Energies are electronic, with no zero-point energy unless they say so. The slab is Ru56, with its lowest 28 atoms held, in a cell of 0.93 nm² by 22.5 Å, with a dipole correction. Its k-mesh is 2×2 shifted for structures and 3×3 for energies, which are extrapolated from a Gaussian smearing of 0.2 eV. Each energy had a search for lower electronic states. rev-vdW-DF2's also tested for a magnet, and the other methods have spin only where it found one. Wavenumbers are with the slab held still, so by the reduced mass the stretch of a bond to one of its atoms is too low, by up to about half where that atom is much the lighter. Reactants and products are each at their lowest found, and apart, from runs that aren't among those timed here. Atoms count as bonded within 1.22 times the sum of their covalent radii plus 0.1 Å, and hollows of different stacking aren't told apart.", "search": "The learned potential PET-MAD began 18 scans and 40 guesses with the bonds half made, and refined the lowest, which it also tried at 24 other places. Another learned potential climbed from 32 copies of the lowest tops. DFT tried 4 of the lowest paths, and a lower one may exist. Moves between sites and conformers are taken to be faster than the step. One calculator jumped between all these structures, which is the likely cause of any warning on its trajectory's energy.", "known_errors": ["Against 15 barriers of small molecules on Ru, Rh, Ir and NiAl, derived from measurements (three are those of functionals that match molecular beams, one of them RPBE), the mean absolute error was 0.41 eV (46% of the mean size) in rev-vdW-DF2, 0.50 (55%) in r²SCAN+rVV10, 0.35 (39%) in optB88-vdW and 0.16 (18%) in RPBE. On average rev-vdW-DF2 put the 7 from the gas 0.56 eV (77%) too low, the 5 splittings on the surface 0.29 eV (31%) too low and the 3 recombinations 0.28 eV (22%) too high. In rev-vdW-DF2, 29 differences between them of over 0.2 eV (0.87 on average) were 58% off, and 86% had the right sign. So rev-vdW-DF2 missed our pass mark (0.2 eV and 25%, with differences under 50% off and 85% right in sign). RPBE met it. Trends between faces are barely tested. No measured case had a halogen, a precursor or a large ligand, or was on Mo or a silicide.", "A random 162 steps were searched again on PET-MAD alone, about three times as hard and from another seed. In rev-vdW-DF2 its top was over 0.1 eV lower (about 14% of a typical barrier) in 24, and that much higher in 11. Only 10 of the lower ones were converged saddles that lead to the products, and those were at most 0.5 eV lower.", "As a test of the program alone, VASP made r²SCAN+rVV10 single points on the same structures for 1099 steps of smaller fragments without spin. Its barriers differed from our DFT code's by a mean 0.004 eV (0.6% of their mean size), and by at most 0.03."], "outcome": "The top is a saddle that was converged on DFT's forces, with a negative curvature along its mode. DFT relaxations from its two sides gave the structures before and after it. Those could stop at 0.05 eV/Å, so either may be a shelf and no true minimum.", "top_above_the_reactants_eV": {"rev-vdW-DF2": 0.42, "r²SCAN+rVV10": 0.44, "optB88-vdW": 0.49, "RPBE": 0.51, "range": "0.09 eV, 19% of their mean size (0.07 eV without RPBE)"}, "reaction_energy_eV": {"rev-vdW-DF2": -0.27, "r²SCAN+rVV10": -0.31, "optB88-vdW": -0.21, "RPBE": -0.15, "range": "0.16 eV, 68% of their mean size (0.10 eV without RPBE)", "signs": "agree"}, "rates": {"about": "By transition-state theory, at kT/h over the highest in free energy of the top and the two sides, with no tunnelling, diffusion or count of equivalent paths. Where two fragments meet, a constant is per site, and is to be multiplied by both coverages. The adsorbate's atoms vibrate harmonically on a rigid slab, with imaginary modes and those under 50 cm⁻¹ raised to that, which understates the entropy of what is loosely bound.", "°C": [200, 300, 400], "forward": {"rev-vdW-DF2_zero_point_change_to_the_top_eV": -0.13, "rev-vdW-DF2_prefactor_over_the_top_at_300_°C_per_s": "3.3e+12", "log10_rate_constant_per_s": {"rev-vdW-DF2": [9.4, 9.9, 10.4], "r²SCAN+rVV10": [9.2, 9.8, 10.2], "optB88-vdW": [8.6, 9.3, 9.8], "RPBE": [8.4, 9.2, 9.7], "range": [1.0, 0.7, 0.7], "range_without_RPBE": [0.8, 0.6, 0.6]}}, "backward": {"rev-vdW-DF2_zero_point_change_to_the_top_eV": 0.0, "rev-vdW-DF2_prefactor_over_the_top_at_300_°C_per_s": "1.2e+13", "log10_rate_constant_per_s": {"rev-vdW-DF2": [5.7, 7.0, 8.0], "r²SCAN+rVV10": [5.1, 6.5, 7.5], "optB88-vdW": [5.6, 7.0, 7.9], "RPBE": [6.0, 7.3, 8.2], "range": [0.9, 0.8, 0.7], "range_without_RPBE": [0.6, 0.5, 0.5]}}}, "in_rev-vdW-DF2": {"apart": {"CH3CCHC*": "C to 4 Ru; C to 1 Ru; C to 2 Ru", "CH2CCHC*": "C to 4 Ru; C to 1 Ru (×2); C to 2 Ru", "H*": "H to 3 Ru"}, "along_the_path": {"before": {"eV_against_the_top_on_the_structures_mesh": -0.42, "parting_C5–H8_Å": 1.12, "bonded": "C to 4 Ru; C to 1 Ru; C to 2 Ru"}, "top": {"eV_against_the_top_on_the_structures_mesh": 0.0, "parting_C5–H8_Å": 1.54, "bonded": "C to 4 Ru; C to 1 Ru (×2); C to 2 Ru; H to 1 Ru"}, "after": {"eV_against_the_top_on_the_structures_mesh": -0.62, "parting_C5–H8_Å": 3.09, "bonded": "C to 4 Ru; C to 1 Ru (×2); C to 2 Ru; H to 2 Ru"}}, "at_the_top": {"bonds_to_the_slab_Å": {"C1–Ru(s)": [2.08, 2.15, 2.15, 2.29], "C2–Ru(s)": [2.2], "C4–Ru(s)": [2.08, 2.22], "C5–Ru(s)": [2.27], "H8–Ru(s)": [1.68]}, "own_bonds_Å": {"C1–C2": 1.45, "C2–H3": 1.1, "C2–C4": 1.46, "C4–C5": 1.48, "C5–H6": 1.1, "C5–H7": 1.09}, "bader_charge_e": -0.94, "bader_charges_e": {"C1": -0.57, "C2": -0.08, "H3": 0.04, "C4": -0.28, "C5": -0.12, "H6": 0.03, "H7": 0.06, "H8": -0.04}, "work_function_eV": {"clean": 5.2, "with_it": 4.66}, "d_band_centre_of_the_bonded_atoms_when_clean_eV": -1.38, "largest_move_of_a_slab_atom_Å": 0.12, "wavenumbers_cm-1": "927i 167 206 278 296 369 410 427 471 544 575 807 837 961 1064 1094 1109 1158 1258 1396 1814 2929 2962 3046", "structure_Å": "C1 0.00 0.00 0.89; C2 0.79 0.80 1.80; H3 0.31 1.40 2.59; C4 2.22 0.99 1.56; C5 2.93 2.10 2.24; H6 2.32 2.63 2.98; H7 3.92 1.85 2.64; H8 3.17 3.50 1.62; Ru(s) 1.07 1.44 -0.29; Ru(s) 1.10 -1.34 -0.26; Ru(s) -1.51 -1.29 0.09; Ru(s) -1.58 1.41 0.01; Ru(s) 3.32 0.05 0.07; Ru(s) 3.35 2.78 0.11"}}, "run_times": ["a search for a fragment's poses with the learned potential PET-MAD (64 atoms): 280 s on 16 vCPUs (AMD EPYC).", "a search for a step's saddles with the learned potential PET-MAD (64 atoms): 517 s on 16 vCPUs (AMD EPYC).", "rev-vdW-DF2 search for a saddle and its ends in our DFT code, with the learned potential PET-MAD choosing the steps, 2 runs (64 atoms): 257 to 463 s each on 16 vCPUs (AMD EPYC).", "rev-vdW-DF2 relaxation of a slab in our DFT code (56 atoms): 27 s on 16 vCPUs (AMD EPYC).", "rev-vdW-DF2 single point on a slab in our DFT code, with a search for lower electronic states, 3 runs (56 to 64 atoms): 19 to 228 s each on 16 vCPUs (AMD EPYC).", "r²SCAN+rVV10 single point on a slab in our DFT code, with a search for lower electronic states, 2 runs (56 to 64 atoms): 134 to 158 s each on 16 vCPUs (AMD EPYC).", "optB88-vdW single point on a slab in our DFT code, with a search for lower electronic states, 2 runs (56 to 64 atoms): 45 to 116 s each on 16 vCPUs (AMD EPYC, Intel Xeon).", "RPBE single point on a slab in our DFT code, with a search for lower electronic states, 2 runs (56 to 64 atoms): 46 to 65 s each on 16 vCPUs (AMD EPYC, Intel Xeon).", "searches for saddles and their ends with a learned potential, and not DFT (64 atoms): 24 s on one shared H100.", "rev-vdW-DF2 force constants of an adsorbate by finite differences in our DFT code, 2 runs (64 atoms): 242 to 264 s each on 16 vCPUs (AMD EPYC)."]}